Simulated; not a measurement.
{"formula": "SrY4Rh5", "space_group": "P4/mmm", "property": "plasma frequency and Fermi velocity", "method": {"name": "r²SCAN", "program": "The DFT code and BoltzTraP2 26.3.1", "known_error": "In our tests on 28 metals, its plasma frequencies missed the measured ones by 13% in the median and were mostly too high, most of all in the magnets Fe and FeSn, at 1.7 and 2.6 times the measured."}, "notes": ["BoltzTraP2 interpolated the bands from 675 irreducible k-points. The sums over the Fermi surface are at 300 K, without spin–orbit coupling. The plasma frequency is Drude's, unscreened. All electrons are taken to have one mean free path λ, which isn't calculated. Correlations that make electrons heavier are left out."], "values": {"plasma_frequency_eV": 4.34, "rms_fermi_velocity_1e5_m_per_s": 5.97, "resistivity_times_mean_free_path_1e-16_ohm_m2": 17.4, "lowest_plasma_frequency_eV": 4.0, "highest_plasma_frequency_eV": 4.95, "resistivity_times_mean_free_path_along_best_axis_1e-16_ohm_m2": 14.4, "resistivity_times_mean_free_path_along_worst_axis_1e-16_ohm_m2": 19.4}, "structure": {"cell": {"a": 3.439, "c": 17.396}, "sites": [["Sr", "1a", 0, 0, 0], ["Y", "2g", 0, 0, 0.2058], ["Y", "2g", 0, 0, 0.4022], ["Rh", "1d", 0.5, 0.5, 0.5], ["Rh", "2h", 0.5, 0.5, 0.1199], ["Rh", "2h", 0.5, 0.5, 0.3073]], "relaxed_in": "r²SCAN", "starting_structure": "a calculated one from the Alexandria database"}, "ground_state": {"method": "r²SCAN", "program": "dft", "energy_above_hull_meV_per_atom": 32, "magnetic_order": "none"}, "notes_on_the_results": {"notes": ["The plasma frequency is 4.00 eV in the ab plane and 4.95 along c, with a root mean square of 4.34. On their own k-mesh, these sums have 0.42 states per eV and atom at the Fermi level.", "The resistivity times λ is 19.4 × 10⁻¹⁶ Ω m² in the ab plane and 14.4 along c, with a harmonic mean of 17.4."]}, "run_times": {"this_property": ["r²SCAN single point with band energies (10 atoms, 256 k-points, bands at 56 k-points): 22 s on 4 vCPUs (AMD EPYC).", "r²SCAN single point with band energies, 6 runs (10 atoms, 256 k-points): from 11 s (bands at 126 k-points) to 21 s (bands at 675 k-points) on 16 vCPUs, summing to 95 s.", "BoltzTraP2, band interpolation and Boltzmann transport, 4 runs (10 atoms, 11 bands): from 14 s (126 irreducible k-points) to 21 s (675 irreducible k-points) on 4 vCPUs (AMD EPYC), summing to 67 s.", "Together these used 31 vCPU-minutes."]}}